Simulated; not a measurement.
{"formula": "Ti4Ni15Ga", "space_group": "P4/mmm", "property": "electric field gradients and quadrupole couplings", "method": {"name": "r²SCAN", "program": "our DFT code", "known_error": "In our tests on 74 crystals, none a known magnet or with a U, 83 quadrupole couplings lay typically 10% from the measured ones, but small ones can be far off, and in four salts with nearly degenerate d orbitals Fe's Mössbauer splittings were mostly 1.6 to 3 times too large."}, "notes": ["The gradients are for atoms at rest. Vzz is the tensor's principal value of largest size. A coupling is the size of eQVzz/h, for the isotope's tabulated quadrupole moment Q (Stone, IAEA, INDC(NDS)-0833, 2021). A site's number counts its element's sites in the structure's order.", "The gradients are those of the magnetic state, whose order, uneven filling of the orbitals or slight distortion can give a site a gradient or an asymmetry that the structure's symmetry forbids. Where it makes a site's atoms differ, the largest is given. An NQR line leaves out the hyperfine field of that order, which would split it."], "caution": "Some of these results are doubtful; see the notes after them.", "structure": {"cell": {"a": 3.567, "c": 17.771}, "sites": [["Ti", "2g", 0, 0, 0.1965], ["Ti", "2g", 0, 0, 0.3989], ["Ni", "1c", 0.5, 0.5, 0], ["Ni", "2e", 0, 0.5, 0.5], ["Ni", "2h", 0.5, 0.5, 0.199], ["Ni", "2h", 0.5, 0.5, 0.4], ["Ni", "4i", 0, 0.5, 0.0989], ["Ni", "4i", 0, 0.5, 0.2995], ["Ga", "1a", 0, 0, 0]], "relaxed_in": "r²SCAN", "starting_structure": "a calculated one from the Alexandria database"}, "values": {"sites": {"Ti1": {"Vzz_1e21_V_per_m2": 0.38, "asymmetry": 0.0, "isotope": "49Ti", "quadrupole_coupling_size_MHz": 2.27, "highest_NQR_line_MHz": 0.486}, "Ti2": {"Vzz_1e21_V_per_m2": -0.01}, "Ni1": {"Vzz_1e21_V_per_m2": -2.74, "asymmetry": 0.0, "isotope": "61Ni", "quadrupole_coupling_size_MHz": 10.8, "highest_NQR_line_MHz": 5.38}, "Ni2": {"Vzz_1e21_V_per_m2": -3.58, "asymmetry": 0.04, "isotope": "61Ni", "quadrupole_coupling_size_MHz": 14.0, "highest_NQR_line_MHz": 7.02}, "Ni3": {"Vzz_1e21_V_per_m2": -3.76, "asymmetry": 0.0, "isotope": "61Ni", "quadrupole_coupling_size_MHz": 14.7, "highest_NQR_line_MHz": 7.37}, "Ni4": {"Vzz_1e21_V_per_m2": -3.65, "asymmetry": 0.0, "isotope": "61Ni", "quadrupole_coupling_size_MHz": 14.3, "highest_NQR_line_MHz": 7.15}, "Ni5": {"Vzz_1e21_V_per_m2": -3.6, "asymmetry": 0.18, "isotope": "61Ni", "quadrupole_coupling_size_MHz": 14.1, "highest_NQR_line_MHz": 7.08}, "Ni6": {"Vzz_1e21_V_per_m2": -3.35, "asymmetry": 0.02, "isotope": "61Ni", "quadrupole_coupling_size_MHz": 13.1, "highest_NQR_line_MHz": 6.57}, "Ga": {"Vzz_1e21_V_per_m2": 0.28, "asymmetry": 0.0, "Vzz_axis": "along c", "isotope": "69Ga", "quadrupole_coupling_size_MHz": 1.15, "highest_NQR_line_MHz": 0.577}}}, "ground_state": {"method": "r²SCAN", "program": "our DFT code", "energy_above_hull_meV_per_atom": 2, "magnetic_order": "ferromagnetic", "kind_of_order_is_decided_in_this_method": false}, "notes_on_the_results": {"notes": ["At Ga, a coarser mesh of k-points changes the gradient by 9%.", "By Löwdin's projections, Ga's p orbital along the axis of Vzz holds 0.92 electrons, and the two across it 0.88 each on average. These counts move charge from anions to cations, so they compare only between sites with like neighbours, and to about 0.03 electron. In our tests an imbalance of under 0.2 electron followed the gradient poorly.", "The gradient at Ni1, Ni2, Ni3, Ni4, Ni5 and Ni6 is less sure than the known error says. In our repeats of gradients over 0.3 × 10²¹ V/m² that passed our other checks, our DFT code's and VASP's sizes differed by over a quarter at 17 of 48 sites of Ni and 12 of 44 of Ir, against 4% of all others.", "At Ti1, Ti2, Ni1, Ni2, Ni3, Ni4, Ni5 and Ni6, a coarser mesh of k-points may change the gradient by up to a quarter, or by 0.04 × 10²¹ V/m² where it is small.", "At Ti2 the asymmetry comes out as 0.00, and 49Ti's coupling and highest NQR line as 0.051 and 0.011 MHz. Only Vzz is given as a value, and it shows only that the gradient is near zero, since in a metal so small a one may be mostly the k-mesh's noise.", "The remaining notes are on the crystal's structure and ground state.", "The magnetic order is undecided, since the lowest states are too close to rank with confidence. DFT often gives a metal weak moments that the real one lacks, so this one's may not be real."]}, "run_times": {"this_property": ["Our DFT code, r²SCAN single point with electric field gradients, 2 runs (20 atoms, spin-polarised): 1.8 min (392 k-points) and 4.5 min (900 k-points) on 16 vCPUs (Intel Xeon).", "Our DFT code, r²SCAN single point (20 atoms, 1,014 k-points, spin-polarised): 2.4 min on 16 vCPUs (AMD EPYC).", "Together these used 2.3 vCPU-hours."]}}